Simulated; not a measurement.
{"formula": "BaCu2SnSe4", "space_group": "Ama2", "property": "electric field gradients and quadrupole couplings", "method": {"name": "r²SCAN+rVV10", "program": "dft", "known_error": "In our tests on 74 crystals, 83 quadrupole couplings of various elements lay typically 10% from the measured ones, and within 25% four times in five, though small ones can be far off."}, "notes": ["The gradients are for atoms at rest. Vzz is the tensor's principal value of largest size. A coupling is the size of eQVzz/h, for the isotope's tabulated quadrupole moment Q (Stone, IAEA, INDC(NDS)-0833, 2021). A site's number counts its element's sites in the structure's order.", "Spin–orbit coupling is left out, which can move the gradients at and beside Sn. In our tests it moved some heavy elements' by next to nothing, and Bi's in Bi₂Se₃ by over half.", "The remaining notes are on the crystal's structure and ground state.", "r²SCAN+rVV10 puts Cu's and Ag's filled d levels too high, so such a compound's gap is typically 0.6 to 1.1 eV too narrow, and can close."], "structure": {"cell": {"a": 11.031, "b": 11.232, "c": 6.745}, "sites": [["Ba", "4a", 0, 0, 0], ["Cu", "8c", 0.1297, 0.2201, 0.404], ["Sn", "4b", 0.25, 0.3514, 0.9044], ["Se", "4b", 0.25, 0.062, 0.253], ["Se", "4b", 0.25, 0.3901, 0.2763], ["Se", "8c", 0.0693, 0.2443, 0.7461]], "relaxed_in": "r²SCAN+rVV10", "starting_structure": "a measured one from the Crystallography Open Database"}, "values": {"sites": {"Ba": {"Vzz_1e21_V_per_m2": 6.12, "asymmetry": 0.43, "isotope": "137Ba", "quadrupole_coupling_size_MHz": 34.9, "highest_NQR_line_MHz": 18.0}, "Cu": {"Vzz_1e21_V_per_m2": -1.79, "asymmetry": 0.48, "Vzz_axis": "at 46° to its shortest bond (to Se)", "isotope": "63Cu", "quadrupole_coupling_size_MHz": 9.51, "highest_NQR_line_MHz": 4.93}, "Sn": {"Vzz_1e21_V_per_m2": -3.77, "asymmetry": 0.43}, "Se1": {"Vzz_1e21_V_per_m2": 25.1, "asymmetry": 0.04}, "Se2": {"Vzz_1e21_V_per_m2": 27.9, "asymmetry": 0.25}, "Se3": {"Vzz_1e21_V_per_m2": 27.4, "asymmetry": 0.63}}}, "ground_state": {"method": "r²SCAN+rVV10", "program": "dft", "energy_above_hull_meV_per_atom": 4, "magnetic_order": "none"}, "notes_on_the_results": {"notes": ["By Löwdin's projections, Cu's d orbitals hold 9.81 electrons, and dxy + dx²−y² − (dxz + dyz)/2 − dz² is +0.01, with z along the axis of Vzz. These counts move charge from anions to cations, so they compare only between sites with like neighbours, and to about 0.03 electron. A positive imbalance makes Vzz more positive, but uneven p orbitals, which aren't counted, often outweigh it."]}, "run_times": {"this_property": ["r²SCAN+rVV10 single point with electric field gradients (16 atoms, 108 k-points): 23 s on 16 vCPUs (AMD EPYC).", "r²SCAN+rVV10 single point (16 atoms, 108 k-points): 25 s on 16 vCPUs (AMD EPYC).", "Together these used 13 vCPU-minutes."]}}